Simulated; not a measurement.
{"formula": "Mg2RhIn", "space_group": "I-4m2", "property": "optical response and colour of a metal", "method": {"name": "r²SCAN", "program": "dft", "known_error": "In our tests on 21 metals, its reflectance near 633 nm missed the measured one by 4 percentage points in the median, but by 19 to 28 in copper, TiN and AuAl₂, and in an earlier test by 38 in VN."}, "notes": ["The spectrum is that of independent particles, without local fields or spin–orbit coupling. The free electrons' damping isn't calculated, but taken as 0.1 eV. The transitions between bands are smeared by 0.1 eV, and their lifetimes, which would smooth peaks and dips, are left out.", "A reflectance is a flat surface's at normal incidence, and the colour is that of its mirror reflection in daylight. They and ε are means over polarisations. The film is free-standing and has that mean ε, and the sunlight is AM1.5G. The sphere is far smaller than the wavelength, and a value for a range is a mean over photon energy.", "The lowest plasmon is taken as the first energy at which ε₁ rises through zero with an ε₂ under 2, or under 5 if that zero is sharp. The strongest peak of energy loss can lie far higher. Over 8 eV ε₁ often grazes zero, so the plasmon can be many eV wide, and another zero could have counted. Its energy hasn't been tested against measurement."], "structure": {"cell": {"a": 4.077, "c": 8.437}, "sites": [["Mg", "2a", 0, 0, 0], ["Mg", "2c", 0, 0.5, 0.25], ["Rh", "2b", 0, 0, 0.5], ["In", "2d", 0, 0.5, 0.75]], "relaxed_in": "r²SCAN", "starting_structure": "a calculated one from the Alexandria database"}, "values": {"unscreened_plasma_energy_of_free_electrons_eV": 5.05, "least_unscreened_plasma_energy_over_polarisations_eV": 4.11, "polarisation_of_plasmon_and_onset": "across c", "lowest_plasmon_eV": 13.55, "interband_onset_eV": null, "reflectance_percent": {"450 nm": 53, "550 nm": 54, "633 nm": 51, "650 nm": 50}, "permittivity_at_633_nm": {"ε1": 8.8, "ε2": 23}, "interband_ε2": {"0.5 eV": 9.0, "0.75 eV": 13, "1 eV": 15, "1.25 eV": 18, "1.5 eV": 12, "2 eV": 23, "3 eV": 16, "5 eV": 6.6}, "colour_CIELAB": {"L*": 78, "a*": -1, "b*": 1, "C*": 1}, "sunlight_absorbed_by_an_opaque_piece_percent": 46, "daylight_through_a_10_nm_film_percent": 20, "width_of_hyperbolic_range_eV": 0.0, "absorption_of_a_small_sphere_in_water_um2_per_um3": {"400 to 700 nm": 13, "700 to 1350 nm": 6.6}, "mean_interband_ε2_from_800_to_2500_nm": 14}, "ground_state": {"method": "r²SCAN", "program": "dft", "energy_above_hull_meV_per_atom": 46, "magnetic_order": "none"}, "notes_on_the_results": {"notes": ["The free electrons' plasma energy is 5.05 eV (5.5 across c and 4.1 along c). The plasmon is given for light polarised across c, where the crystal conducts best. That polarisation's ε₁ first rises through zero at 1.56 eV, but with an ε₂ of 11 that is too damped to count as a plasmon. The lowest zero that is sharp, or has little loss, is the plasmon at 13.55 eV.", "Up to 8 eV, the mean ε₂ of the transitions between bands has local peaks of 19 at 1.3 eV and 24 at 2.1 eV. For light polarised across c, the ε₂ of the transitions between bands is already over 1 at 0.3 eV, the lowest energy that is looked at, so no onset is given. A clear window, in which it stays under 1 just above the plasmon, is looked for only where the plasmon lies under 5 eV.", "At 633 nm, depending on the polarisation, it reflects 49% across c and 55% along c, a contrast of 6 points.", "Between 0.5 and 5 eV, a small sphere of it in water absorbs with its most prominent peak at 1.54 eV, where its cross-section for each volume is 11 μm² per μm³ and ε is −1.5 + 11i for the polarisation that absorbs most. By 5 eV that cross-section has risen further, to 77. The sphere's plasmon needs ε₁ near −3.5 and a small ε₂.", "From 0.78 eV to 1.56 eV, ε₁ is negative for one polarisation and positive for another, and that is the widest of several such stretches. But to count as hyperbolic it has to be larger in size than ε₂ in both, and no such range is 0.05 eV wide. Within that stretch it comes nearest at 0.96 eV, where ε is −11 + 18i across c and 8.2 + 15i along c.", "The remaining notes are on the crystal's structure and ground state.", "Another structure of this formula, one from Alexandria in space group P6_3/mmc, lies 20 meV per atom below the crystal."]}, "run_times": {"this_property": ["r²SCAN single point with independent-particle optics (4 atoms, 864 k-points, 53 bands, k·p interpolation between the k-points): 66 s on 4 vCPUs (Intel Xeon)."]}}